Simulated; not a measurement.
{"property": "core-level binding energies and their shifts (XPS)", "surface": "bare W(110)", "species": "NO (nitric oxide), after a reaction on the surface. It is split into N (bonded to the surface's W) and O (bonded to the surface's W). Within the adsorbate 1 N–O bond opened.", "structure_from": "r²SCAN+rVV10 in our DFT code relaxed it, after a search with a learned potential. That search was for the whole adsorbate and met this product on the way, so other products may lie lower, and the barrier to it wasn't calculated. In that functional it lies at -7.71 eV from the clean slab and the free adsorbate.", "series": ["Core levels of the products of the adsorption of light diatomic gases on bare W(110), changing the molecule", "Core levels of the products of the adsorption of NO on the close-packed faces of bare metals, changing the metal", "Core levels of the products of the adsorption of NO on the metals, nitrides and oxides that meet in selective deposition, changing the surface"], "slab": "The slab was cut from the bulk crystal, with 4 atomic layers. The lowest 2 are held at the bulk's places. Here its cell has 64 W, N and O in all, on 1.13 nm², which makes 0.88 of the added species per nm².", "definition": "A binding energy is the energy that takes one electron out of that atom's core shell, with the other electrons relaxed and the nuclei held, as in the main line of an X-ray photoelectron spectrum (XPS). It counts from the Fermi level. For a shift from a gas, the clean face's work function is added. A shift is this line less the other, so that a positive one is a higher binding energy. Its initial-state part is the change in the depth of the shell's Kohn–Sham level without a hole, and its final-state part is the rest, which is negative where the hole is better screened. Satellites, multiplets and vibrations are left out.", "method": "Plane-wave PAW DFT in VASP 6.6.1, in r²SCAN, RPBE and PBEsol, all on that one structure, with a cutoff of 450 eV, real-space projectors, Gaussian smearing of 0.15 eV, a Γ-centred 3×3 mesh, and the Coulomb kernel cut off across the vacuum. The PAW files are W_sv_GW, N_GW and O. Each energy is the difference of two self-consistent total energies, with and without the hole (ΔSCF). The hole is spherical and has no spin, and the rest of the core is frozen. The runs have no spin. The electron goes to the Fermi level. Our own classical correction, for a charge and its mirror image with the calculated dipole, takes out the repulsion of the hole's periodic images. Charges are Bader's, from critic2, and count the hole's own. They're only a rough guide to a shift, since a hole makes its atom's basin swell, and the border between two atoms of one element moves easily. So a species' gain of Bader electrons overstates what the hole draws from the slab, most of all where its atom is bonded to the surface. A bond here is a distance within about 0.4 Å of the sum of two covalent radii.", "scale": "The calculation gives only differences, so each functional is made to match one measured line of each element, which no shift depends on: O 1s at 539.9 eV in H2O gas (as given by Ozaki et al., 2016); N 1s at 405.52 eV in NH3 gas (as given by Jana and Herbert, 2023); W 4f7/2 at 31.4 eV from the Fermi level in tungsten (as given by the X-Ray Data Booklet).", "known_errors": "Our lab check was on faces of metals, clean and with atoms or small molecules. r²SCAN missed 19 measured shifts of the substrate's own top atoms by 0.07 eV on average, or 20% of their mean size (RPBE by 0.06 eV and PBEsol by 0.06 eV), and by 0.1 at most, and had the right sign in 15 of the 15 of 0.2 eV or more. It missed 34 binding energies by 0.20 eV on average, or 0.05% (RPBE by 0.26 eV and PBEsol by 0.27 eV), and by 0.7 at most. In a change of those from one species or surface to another it missed by 0.29 eV, or 23% of the changes' mean size. That met our own marks. It had no case like this one, with such a species on this sort of substrate, so these values' errors may be larger. On the molecules by which we chose the PAW files, r²SCAN's shifts differed on average from those of all-electron PySCF, whose whole core relaxes, by 0.03 eV for O (2%; 8 molecules; 0.05 eV in the final-state part alone), 0.04 eV for N (1%; 8 molecules; 0.02 eV in the final-state part alone) and 0.07 eV for W (1%; 4 molecules; 0.03 eV in the final-state part alone). In tests on Al, Cu or Ru, a line moved by 0.02 eV on average and 0.07 at most with the holes twice as far apart, at the same coverage (6 holes, in PBEsol); by 0.01 eV on average and 0.02 at most with a finer k-mesh (6 holes, in PBEsol); by 0.04 eV on average and 0.14 at most with a cutoff of 600 eV and exact projectors (6 holes, in r²SCAN). At the top of a tall species the holes' distance moved one by 0.11 eV. No thicker slab of a metal was tested. No shift of a surface species from a free molecule was checked against measurements, and such a one also has the error of the face's vacuum level. The lines are for this coverage, and include the field of the species in the other cells. In three PBEsol tests outside metals, a quarter of the coverage moved a line by 0.14 to 0.37 eV, or 14 to 27% of the species' change to the vacuum level. A line also depends on its structure: bonds 0.02 Å shorter moved one molecule's Hf 4f by 0.22 eV.", "substrate": {"about": "Its own lines are of a hole in a supercell of 64 atoms of the bulk crystal, at the slab's calculated lattice. The scales' crystals have lattices of their own, so even a pure metal's line can differ a little from the one that sets its scale.", "binding_energy_eV": {"W 4f7/2": {"r²SCAN": 31.39, "RPBE": 31.39, "PBEsol": 31.39}}, "clean_face's_work_function_eV": {"r²SCAN": 4.92, "RPBE": 4.68, "PBEsol": 4.92}, "work_function_with_the_species_in_r²SCAN_eV": 4.94}, "lines": [{"line": "O 1s", "atom": "O1", "which_is": "O, bonded to 3 W of the surface", "atoms_like_it_with_itself": 1, "bond_lengths_ang": {"surface W": [2.04, 2.05, 2.08]}, "height_over_the_clean_face's_outermost_heavy_atom_ang": 1.2, "binding_energy_eV": {"r²SCAN": 530.57, "RPBE": 530.64, "PBEsol": 530.83}, "shifts": [{"from": "free H2O's O bonded to 2 H", "eV": {"r²SCAN": -4.42, "RPBE": -4.58, "PBEsol": -4.16}, "initial-state_part_in_r²SCAN_eV": 1.5, "final-state_part_in_r²SCAN_eV": -5.92}], "in_r²SCAN": {"bader_charge_without_and_with_the_hole_e": [-1.16, -0.78], "species'_gain_of_bader_electrons_with_the_hole": 0.62, "correction_for_the_hole's_images_already_included_eV": 0.0}}, {"line": "N 1s", "atom": "N2", "which_is": "N, bonded to 4 W of the surface", "atoms_like_it_with_itself": 1, "bond_lengths_ang": {"surface W": [1.95, 1.95, 2.4, 2.63]}, "height_over_the_clean_face's_outermost_heavy_atom_ang": 1.1, "binding_energy_eV": {"r²SCAN": 396.65, "RPBE": 396.74, "PBEsol": 396.95}, "shifts": [{"from": "free NH3's N bonded to 3 H", "eV": {"r²SCAN": -3.96, "RPBE": -4.1, "PBEsol": -3.65}, "initial-state_part_in_r²SCAN_eV": 1.63, "final-state_part_in_r²SCAN_eV": -5.59}], "in_r²SCAN": {"bader_charge_without_and_with_the_hole_e": [-1.33, -1.2], "species'_gain_of_bader_electrons_with_the_hole": 0.87, "correction_for_the_hole's_images_already_included_eV": 0.0}}, {"line": "W 4f7/2", "atom": "W3", "which_is": "surface W bonded to 10 W, and to N of the species", "atoms_like_it_with_itself": 4, "bond_lengths_ang": {"W": "2.70 to 3.20", "species N": [1.95]}, "height_over_the_clean_face's_outermost_heavy_atom_ang": 0.0, "binding_energy_eV": {"r²SCAN": 31.43, "RPBE": 31.4, "PBEsol": 31.4}, "shifts": [{"from": "the substrate's own line", "eV": {"r²SCAN": 0.04, "RPBE": 0.01, "PBEsol": 0.01}, "initial-state_part_in_r²SCAN_eV": 0.07, "final-state_part_in_r²SCAN_eV": -0.03}], "in_r²SCAN": {"bader_charge_without_and_with_the_hole_e": [0.42, -0.16], "correction_for_the_hole's_images_already_included_eV": 0.0}}, {"line": "W 4f7/2", "atom": "W4", "which_is": "surface W bonded to 10 W, and to O of the species", "atoms_like_it_with_itself": 3, "bond_lengths_ang": {"W": "2.68 to 3.17", "species O": [2.05]}, "height_over_the_clean_face's_outermost_heavy_atom_ang": 0.1, "binding_energy_eV": {"r²SCAN": 31.53, "RPBE": 31.5, "PBEsol": 31.51}, "shifts": [{"from": "the substrate's own line", "eV": {"r²SCAN": 0.14, "RPBE": 0.11, "PBEsol": 0.12}, "initial-state_part_in_r²SCAN_eV": 0.28, "final-state_part_in_r²SCAN_eV": -0.14}], "in_r²SCAN": {"bader_charge_without_and_with_the_hole_e": [0.32, -0.23], "range_of_the_like_atoms'_initial-state_shifts_from_this_one_eV": [-0.27, 0.02], "correction_for_the_hole's_images_already_included_eV": 0.0}}], "agreement_of_the_functionals": {"shifts_whose_sign_they_agree_on": 3, "shifts_whose_sign_they_disagree_on": 0, "other_shifts_within_0.1_eV_of_zero_in_one_or_more": 1, "their_mean_span": "0.23 eV, or 11% of the shifts' mean size"}, "clean_face's_top_atoms'_binding_energies_in_r²SCAN_eV": ["W bonded to 10 W, 0.0 Å deep: 31.16", "W bonded to 14 W, 2.2 Å deep: 31.40"], "structure": {"about": "In Å, with z along the outward normal. The atoms with lines are numbered, and the rest of the species and the slab's nearest atoms follow.", "cell_ang": [[10.951, 0.0, 0.0], [-3.65, 10.325, 0.0], [0.0, 0.0, 18.0]], "atoms": ["O1 0.00 0.00 0.00", "N2 1.23 -4.75 -0.07", "W3 2.26 -3.52 -1.17", "W4 0.41 1.64 -1.15", "W 0.40 -6.13 -1.16", "W -1.38 -0.97 -1.15", "W 1.39 -0.97 -1.21", "W -0.50 -3.54 -1.19", "W 3.18 -6.15 -1.17", "W -0.49 0.34 -3.37", "W 1.32 2.93 -3.38", "W 1.34 -4.82 -3.39", "W 3.18 -2.23 -3.41", "W 4.99 -3.53 -1.22", "W 3.17 1.64 -1.23", "W -2.39 1.68 -1.22", "W 0.43 -2.25 -3.36", "W 4.07 -4.82 -3.36", "W -1.40 2.92 -3.36", "W 2.21 4.21 -1.21", "W 4.08 -0.95 -1.23", "W 2.24 0.35 -3.37"]}, "run_times": ["the ground state of a slab in VASP, in PBEsol and then RPBE and then r²SCAN (66 atoms): 4,241 s on 16 vCPUs (AMD EPYC).", "a core hole of a slab in VASP, in PBEsol and then RPBE and then r²SCAN, 4 runs (66 atoms): 3,912 to 7,251 s each on 16 vCPUs (AMD EPYC, Intel Xeon)."]}